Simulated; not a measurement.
{"formula": "Au(HF2)F4", "space_group": "C2", "property": "band gap", "method": {"name": "HSE06, without phonons or spin–orbit coupling, but for the values that name the coupling", "program": "dft", "known_error": "In our one test on a compound with trivalent Cu, Ag or Au, the mixed-valent AgO, HSE06's gap was a few tenths of an eV narrower than the measured one, though it often overstates other metals' gaps between d levels."}, "notes": ["If this gap lies between the filled and the empty d levels of Au, excitations within that shell can absorb light far below it.", "HSE06's band edges were sought on its k-mesh, at points where the ground state's bands lie at or near their edges, and where its own levels pointed to a narrower gap. So a place that symmetry doesn't fix is usually taken from those bands, and is only rough.", "The change that spin–orbit coupling makes to the gap is from HSE06 made self-consistent with it.", "Coordinates of k are in the reciprocal axes of the conventional cell."], "values": {"band_gap_eV": 3.55, "gap_type": "indirect", "valence_top_at": "zone-boundary point k = (0.5, 0.5, 0)", "conduction_bottom_at": "zone-boundary point k = (0, 1, 0.5)", "least_direct_gap_eV": 3.68, "least_direct_gap_at": "near k = (0.33, 0.95, −0.43)", "band_gap_with_spin_orbit_eV": 3.59, "least_direct_gap_with_spin_orbit_eV": 3.66}, "structure": {"cell": {"a": 4.875, "b": 8.382, "c": 4.59, "beta": 96.66}, "sites": [["Au", "2a", 0, 0, 0], ["H", "2b", 0, 0.8367, 0.5], ["F", "4c", 0.1216, 0.8353, 0.7311], ["F", "4c", 0.1269, 0.1582, 0.7616], ["F", "4c", 0.157, 0.4975, 0.7551]], "relaxed_in": "r²SCAN+rVV10", "starting_structure": "a guess, made by putting other elements into another crystal's structure, and relaxing or resizing it with learned potentials"}, "ground_state": {"method": "r²SCAN+rVV10", "program": "dft", "energy_above_hull_meV_per_atom": 0, "band_gap_eV": 1.94, "band_gap_with_spin_orbit_eV": 1.97, "magnetic_order": "none"}, "notes_on_the_results": {"notes": ["In hindsight, the test on AgO probably shows no error of HSE06's.", "The remaining notes are on the crystal's structure and ground state.", "The crystal's relaxation began in space group P1 with 8 atoms in the primitive cell, and ended within 0.03 Å of the higher symmetry of space group C2."]}, "run_times": {"this_property": ["HSE06 single point with band energies, 2 runs (8 atoms): 11 s (48 k-points, bands at 4 k-points) and 14 s (5×5×5 k-mesh, bands at 9 k-points) on 16 vCPUs.", "HSE06+SOC single point with band energies (8 atoms, 48 k-points, bands at 4 k-points): 2.1 min on 16 vCPUs (Intel Xeon).", "Together these used 41 vCPU-minutes."]}}